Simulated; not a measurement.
{"material": "amorphous La₃₉Al₃₅Hf₂₆ oxynitride with 50% N", "family": "amorphous high-κ oxides", "design": {"base": "Hf", "second": "Al", "second_percent": 35, "third": "La", "third_percent": 39, "fourth": null, "fourth_percent": 0, "nitrogen": 50}, "nominal_atomic_percent": {"Al": 15.19, "Hf": 11.28, "La": 16.93, "N": 28.3, "O": 28.3}, "method": "The learned potential PET-MAD-S 1.6 cooled 6 melts of about 100 atoms (starting temperature 4300 to 4500 K) at 94 to 99 K/ps, with its pressure corrected to DFT's, to 45% of their starting temperature, and then to 300 K in a few ps. r²SCAN+rVV10 then relaxed each glass's atoms and volume at 0 K. Springs kept the hot anions from pairing. So fast a quench leaves more disorder than a real glass has, and the composition may really crystallise or unmix. VASP then calculated the cells in r²SCAN+rVV10 at one k-point, without spin. A cell counts as relaxed if no force is over 0.15 eV/Å. A learned potential proposes how the ions follow a strain or a field, and directions in which it slides are pinned. That can leave one cell's modulus a fifth too high. The moduli are Voigt's averages, an upper bound. Neighbours are counted within 1.32 times the cation's usual distance to its three nearest anions, and their means are over the cations. The mean bond length averages each kind of bond's median. The formation energy is from the elements' crystals and molecules, whose runs had their own cutoff and k-meshes, with no correction. The electrons' responses are plain r²SCAN's. The spectrum is of independent electrons on a finer mesh, with the empty bands raised by HSE06's shift. Tauc's line is fitted where α is 30,000 to 200,000 per cm, and no gap is given where it ends well below the cells' lowest transitions. The index is at 633 nm, from ε∞ in a finite field, with that spectrum's dispersion.", "check_against_measurements": {"summary": "Against measurements on dense films and bulk glasses of oxides and oxynitrides, this method's mean error, and its root-mean-square error in a change, were: density 1% low and 5% (45 cases); Young's modulus 18% low and 21% (29 cases); index 1% high and 3% (34 cases); dielectric constant κ 3% low and 37% (76 cases); Tauc gap 13% low and 23% (31 cases, and 1 with no value). Over amorphous materials of all sorts, they were 1% high and 2% for 50 bond lengths, and 1% high and 13% for 53 coordination numbers. No formation energy or thermal conductivity was compared.", "properties": {"density": {"bar": "met", "least_change_taken_as_resolved": "12%"}, "Young's modulus": {"bar": "missed, with an error in a change of 21% (23% among films), against a bar of 11% and 64% for predicting no change", "least_change_taken_as_resolved": "26%"}, "refractive index": {"bar": "missed, with an error in a change of 4.1% among films, against a bar of 3.5% and 19% for predicting no change", "least_change_taken_as_resolved": "7%"}, "dielectric constant κ": {"bar": "missed, with an error in a change of 37% (45% among films), against a bar of 15% and 90% for predicting no change", "least_change_taken_as_resolved": "57%"}, "Tauc gap": {"bar": "missed, with an error in a change of 23%, against a bar of 9% and 39% for predicting no change", "least_change_taken_as_resolved": "26%"}, "mean bond length": {"bar": "missed, with an error in a change of 2.7% among films, against a bar of 2% and 22% for predicting no change", "least_change_taken_as_resolved": "4%"}, "mean coordination number": {"bar": "missed, with an error in a change of 13% (15% among films), against a bar of 10% and 69% for predicting no change", "least_change_taken_as_resolved": "17%"}}}, "known_limit": "In the comparison with measurements, five of nine films with much La or Zr had a calculated κ of 1.6 to 1.8 times the measured one, though two of LaLuO₃ had a third too little. So a rise in κ that comes from adding either may not be real.", "density_g_per_cm3": {"mean": 6.358, "standard_error": 0.037, "cells": 6}, "youngs_modulus_gpa": {"mean": 109.395, "standard_error": 3.089, "cells": 6}, "refractive_index": {"mean": 2.272, "standard_error": 0.007, "cells": 4}, "static_dielectric_constant": {"mean": 21.105, "standard_error": 0.621, "cells": 4}, "tauc_gap_ev": {"mean": 3.428, "standard_error": 0.042, "cells": 4}, "mean_coordination": {"mean": 5.258, "standard_error": 0.043, "cells": 6}, "mean_bond_length_angstrom": {"mean": 2.234, "standard_error": 0.008, "cells": 6}, "formation_energy_ev_per_atom": {"mean": -2.5, "standard_error": 0.009, "cells": 6}, "reuss_lower_bound_on_youngs_modulus_gpa": 98.007, "neighbours": {"Al": {"N": {"number": 2.385, "median_distance_angstrom": 1.877}, "O": {"number": 1.703, "median_distance_angstrom": 1.803}}, "Hf": {"N": {"number": 3.299, "median_distance_angstrom": 2.104}, "O": {"number": 1.881, "median_distance_angstrom": 2.12}}, "La": {"N": {"number": 2.696, "median_distance_angstrom": 2.553}, "O": {"number": 3.657, "median_distance_angstrom": 2.5}}, "N": {"Al": {"number": 1.284, "median_distance_angstrom": 1.877}, "Hf": {"number": 1.308, "median_distance_angstrom": 2.104}, "La": {"number": 1.627, "median_distance_angstrom": 2.553}}, "O": {"Al": {"number": 0.912, "median_distance_angstrom": 1.803}, "Hf": {"number": 0.741, "median_distance_angstrom": 2.12}, "La": {"number": 2.194, "median_distance_angstrom": 2.5}}}, "spectrum": {"note": "Near and below the gap it includes the defect states that so fast a quench leaves.", "photon_energy_ev": [2.4, 2.9, 3.4, 3.9, 4.4, 4.9, 5.4, 5.9, 6.4], "epsilon_2": [0.0, 0.0, 0.043, 0.428, 1.504, 2.746, 3.871, 4.657, 4.924]}, "notes_on_the_results": {"remarks": ["HSE06's highest filled and lowest empty levels at Γ, which may be a defect's, lie 3.16, 3.02, 3.37, 3.45 eV apart in the cells. It puts the six levels on each side of the gap 0.82 eV further apart, on average, than r²SCAN does.", "Tauc's line is fitted to the cells' mean r²SCAN spectrum of independent electrons, raised by that much, where α is 30,000 to 200,000 cm⁻¹. α first reaches 10,000 cm⁻¹ at 3.70 eV and 100,000 cm⁻¹ at 4.30 eV.", "The cells' own indices are 2.261, 2.273, 2.263, 2.290, and those cells' mean density is 6.382 g/cm³."]}, "run_times": ["melt and quench on the learned potential PET-MAD-S 1.6 (with VASP's single points, to correct its pressure), 6 runs (99 to 104 atoms): 5,980 to 8,807 s each on 4 vCPUs (AMD EPYC).", "r²SCAN+rVV10 relaxation in VASP, 6 runs (99 to 104 atoms): 341 to 3,956 s each on 16 vCPUs (AMD EPYC).", "r²SCAN response to a field in VASP, 4 runs (99 atoms): 1,277 to 3,489 s each on 16 vCPUs (AMD EPYC, Intel Xeon).", "r²SCAN response to a field in VASP (again, by damped steps, as the Born charges had missed their sum rule) (99 atoms): 2,570 s on 16 vCPUs (Intel Xeon).", "r²SCAN+rVV10 force constants in VASP, 4 runs (99 atoms): 501 to 1,259 s each on 16 vCPUs (AMD EPYC, Intel Xeon).", "r²SCAN+rVV10 elastic constants in VASP, 6 runs (99 to 104 atoms): 834 to 2,186 s each on 16 vCPUs (AMD EPYC, Intel Xeon).", "HSE06 levels in VASP, 4 runs (99 atoms): 334 to 456 s each on 16 vCPUs (AMD EPYC, Intel Xeon).", "r²SCAN optical spectrum in VASP, 4 runs (99 atoms): 825 to 1,096 s each on 16 vCPUs (AMD EPYC, Intel Xeon)."]}